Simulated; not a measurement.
{"formula": "FeCo6Ni", "space_group": "Amm2", "property": "orbital make-up of the electronic states", "method": {"name": "r²SCAN, with Löwdin's projections of the states", "program": "our DFT code", "known_error": "In our tests on 61 crystals, our DFT code and VASP agreed within 0.05 eV on a centre and 1 point on a share nine times in ten, but another choice of orbitals often changes a share by 10 to 60% of itself, and typically moves a centre by 0.1 eV, or by 0.3 for an early metal's d and 0.7 for a metal's p."}, "notes": ["Our DFT code projects the states on free atoms' orbitals, made orthogonal by Löwdin's method, and our own script averages over energy, so counts and shares are approximate.", "A shell's centre is the mean energy of the middle 80% of its filled states, over all its element's atoms, and its marks are the means around their 10% and 90% points. Its count includes its share of the bonds, so a formally empty shell has one too.", "Energies are from the Fermi level, and states are counted down to −12 eV. A shell may have gaps between its marks, so its centre is a mean and needn't be a level. Weight in a distant band can pull a mark far out, and the centre too.", "Densities of states are of both spins, and are converged to about 5%, except beside narrow peaks and in dips. Those at the Fermi level are averaged over about 0.1 eV, so beside a steep edge they take in its tail.", "The rest of the states lies in shells that aren't named, such as most elements' outer s, or in no orbital, as between the atoms. Most metals' empty p shells aren't projected on, so their neighbours' counts and shares take in part of that weight.", "The remaining notes are on the crystal's structure and ground state.", "r²SCAN puts the magnetic metals Cr, Fe and Co too low in energy beside many of their compounds, so one that has been made can seem unstable, most of all where that element is among its competing phases.", "r²SCAN can give a metal moments that are too large, or that the real one lacks, and can choose the wrong order."], "values": {"filled_shells": {"Fe 3d": {"electrons_per_atom": 6.7, "centre_eV": -3.0, "lower_mark_eV": -5.1, "upper_mark_eV": -1.0}, "Co 3d": {"electrons_per_atom": 7.8, "centre_eV": -2.73, "lower_mark_eV": -4.9, "upper_mark_eV": -0.8}, "Ni 3d": {"electrons_per_atom": 8.8, "centre_eV": -2.31, "lower_mark_eV": -4.3, "upper_mark_eV": -0.9}}, "states_at_the_fermi_level_per_eV_per_atom": 0.79, "mean_states_per_eV_per_atom_in_ranges_from_the_fermi_level": {"−1.5 to 0 eV": 1.32, "−0.3 to 0 eV": 0.72, "0 to 0.3 eV": 0.88, "0 to 1.5 eV": 0.99}, "shares_at_the_fermi_level_percent": {"Co 3d": 70, "Fe 3d": 10, "Ni 3d": 7, "the rest": 13}, "states_at_the_fermi_level_per_eV_per_atom_of_its_element": {"Fe 3d": 0.63, "Co 3d": 0.74, "Ni 3d": 0.43}}, "structure": {"cell": {"a": 4.067, "b": 4.902, "c": 8.666}, "sites": [["Fe", "2a", 0, 0, 0], ["Co", "2a", 0, 0, 0.5044], ["Co", "2b", 0.5, 0, 0.3461], ["Co", "4d", 0, 0.2471, 0.2533], ["Co", "4e", 0.5, 0.2516, 0.5967], ["Ni", "2b", 0.5, 0, 0.8407]], "relaxed_in": "r²SCAN", "starting_structure": "a calculated one from the Alexandria database"}, "ground_state": {"method": "r²SCAN", "program": "our DFT code", "energy_above_hull_meV_per_atom": 82, "magnetic_order": "ferromagnetic"}, "notes_on_the_results": {"notes": ["Within 1.5 eV of the Fermi level the density of states, per eV and atom and averaged over about 0.1 eV, is highest (2.67) at the lower end of that range. Within 1.5 eV of the Fermi level it is lowest (0.61) at +0.55 eV."]}, "run_times": {"this_property": ["Our DFT code, r²SCAN single point with density of states (8 atoms, 576 k-points, 3,600-point k-mesh for the density of states, spin-polarised): 95 s on 16 vCPUs (AMD EPYC)."]}}